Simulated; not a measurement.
{"formula": "Cr3Rh", "space_group": "Pm-3n", "property": "surface energy and work function", "of": {"face": "(1 1 1)", "terminations": ["Rh, with 3 Cr at 0.69 Å beneath it as cut", "3 Cr, with Rh at 0.69 Å beneath it as cut"]}, "method": {"name": "r²SCAN on a slab", "program": "dft", "known_error": "In our r²SCAN tests on four faces of Fe and Ni, work functions were 0.25 to 1.0 eV too low, and Fe's mean surface energy matched measurement; other magnets' are untested."}, "notes": ["The slab was started in the crystal's magnetic order, and no other was tried at the face.", "The surface stress is rough: in our test on one face of a metal, it went from 0.8 to 1.9 N/m with the mesh and the thickness.", "The moments are sizes, for each element's outermost atoms, however deep those lie. Each is within a sphere whose radius is about 0.4 of its atom's shortest bond, so a change in that bond at the face changes the value by that alone.", "The cut breaks 38.6 Cr–Cr (2.37 to 2.92 Å) and 30.9 Cr–Rh (2.64 to 2.67 Å) bonds per nm², for the two new faces together.", "The slab's two sides differ, so its energy and stress are their means, and any pair of numbers is in the order of the terminations.", "The slab is bare and stoichiometric. A learned potential (PET-OMat) chose its cut and starting positions, from which r²SCAN relaxed it, with its middle held. A reconstruction may have been missed, and no other thickness was tried.", "The remaining notes are on the crystal's structure and ground state.", "r²SCAN puts the magnetic metals Cr, Fe and Co too low in energy beside many of their compounds, so one that has been made can seem unstable, most of all where that element is among its competing phases.", "r²SCAN can give a metal moments that are too large, or that the real one lacks, and can choose the wrong order."], "caution": "The crystal's structure or ground state is in some doubt; see the notes after the results.", "values": {"mean_surface_energy_J_per_m2": 2.17, "work_function_eV": [4.08, 3.97], "mean_tensile_surface_stress_averaged_over_directions_N_per_m": 0.4, "outer_atoms_move_out_from_slab_middle_A": [{"Rh": -0.13}, {"Cr": 0.03}], "moment_within_spheres_of_topmost_atoms_μB": [{"Cr": 3.27}, {"Cr": 3.39}], "their_moment_within_spheres_in_the_crystal_μB": [{"Cr": 2.42}, {"Cr": 2.42}]}, "structure": {"cell": {"a": 4.747}, "sites": [["Cr", "6c", 0.25, 0, 0.5], ["Rh", "2a", 0, 0, 0]], "relaxed_in": "r²SCAN", "starting_structure": "a calculated one from the Materials Project", "slab": {"atoms": 32, "thickness_A": 11.0, "surface_cell": {"a": 6.68, "b": 6.68, "gamma": 60.7}}}, "ground_state": {"method": "r²SCAN", "program": "dft", "energy_above_hull_meV_per_atom": 142, "magnetic_order": "antiferromagnetic"}, "notes_on_the_results": {"notes": ["Another cut of this face gives 2.18 J/m².", "Another cut of this face gives 2.16 J/m².", "The remaining notes are on the crystal's structure and ground state.", "In its magnetic order, a distortion strains the crystal by up to 1.1%, which is averaged out in the structure that is given."]}, "run_times": {"this_property": ["The learned potential PET-OMat, first guess at the structure, which DFT may not use (8 atoms): 7 s on 4 vCPUs (Intel Xeon).", "The learned potential PET-OMat, screening and relaxations of candidate slabs, 3 runs (at most 96 atoms): from 46 s (1 face) to 2.5 min (8 faces) on 16 vCPUs, summing to 4.6 min.", "r²SCAN relaxation in a fixed cell, 8 runs (spin-polarised, cell with vacuum): from 15 min (32 atoms, 48 k-points, 7 steps) to 4.1 h (64 atoms, 24 k-points, 7 steps) on 16 vCPUs, summing to 8.9 h.", "r²SCAN single point, 13 runs (spin-polarised): from 97 s (8 atoms, 1,944 k-points) to 61 min (16 atoms, 1,080 k-points) on 16 vCPUs, summing to 3.7 h.", "r²SCAN single point, 2 runs (64 atoms, spin-polarised, cell with vacuum): 21 min (60 k-points) and 28 min (45 k-points) on 32 vCPUs (AMD EPYC).", "Together these used 230 vCPU-hours.", "These runs were for 8 cuts of its faces together."]}}